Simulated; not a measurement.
{"series": "Responses to fields and strains: Hf0.5Zr0.5O2 with 1 X on cation sites and 1 P on cation sites, in a cell of 32 formula units, stress-free", "what_changes": "the element X", "about": "These values are gathered from the members' own records, and the series may have further members that aren't given here. A pair of members is compared in the methods that have both. The methods disagree on it if two put it in opposite orders, each by more than any stated margin, and it's otherwise too close to tell if one is within that margin. Signs are counted likewise. A percentage is null where the mean size is within the margin. Agreement between methods doesn't show that they're right.", "quantities": [{"quantity": "the polar phase's mean static permittivity", "methods_and_checks": ["DFT, for one domain at 0 K, from structures that the learned potential PET-MAD proposed. Each functional has its own relaxations. Against measurements, the static permittivity of stress-free cells in r²SCAN+rVV10 had errors of −31 to +145% (8 values) in HfO2 and its alloys and −11 to +27% (6 values) in ZrO2 and its alloys."], "members": [{"member": "Al", "r²SCAN+rVV10": 23.8, "r²SCAN": 25.0, "PBEsol": 24.8, "LDA": 23.2, "HSE06": 24.4}, {"member": "Ga", "r²SCAN+rVV10": 23.8, "r²SCAN": 25.1, "PBEsol": 25.1, "LDA": 23.5, "HSE06": 24.6}, {"member": "Sc", "r²SCAN+rVV10": 23.1, "r²SCAN": 24.0, "PBEsol": 24.5, "LDA": 22.9, "HSE06": 23.3}, {"member": "Y", "r²SCAN+rVV10": 23.1, "r²SCAN": 24.0, "PBEsol": 24.5, "LDA": 23.0, "HSE06": 23.2}, {"member": "La", "r²SCAN+rVV10": 23.9, "r²SCAN": 24.8, "PBEsol": 25.4, "LDA": 23.8, "HSE06": 24.0}], "agreement": {"margin": 0.2, "all methods": {"on_each_member's_sign": {"agree": 5, "disagree": 0}, "on_each_pair's_order": {"agree": 5, "disagree": 2, "too_close_to_tell": 3}}, "r²SCAN against r²SCAN+rVV10": {"on_each_member's_sign": {"agree": 5, "disagree": 0}, "on_each_pair's_order": {"agree": 6, "disagree": 0, "too_close_to_tell": 4}, "mean_difference": 1.04, "mean_absolute_difference_as_percent_of_the_mean_size": 4.4, "mean_absolute_difference_in_changes_between_members_as_percent_of_their_mean_size": 47.8}, "PBEsol against r²SCAN+rVV10": {"on_each_member's_sign": {"agree": 5, "disagree": 0}, "on_each_pair's_order": {"agree": 6, "disagree": 0, "too_close_to_tell": 4}, "mean_difference": 1.32, "mean_absolute_difference_as_percent_of_the_mean_size": 5.6, "mean_absolute_difference_in_changes_between_members_as_percent_of_their_mean_size": 47.8}, "LDA against r²SCAN+rVV10": {"on_each_member's_sign": {"agree": 5, "disagree": 0}, "on_each_pair's_order": {"agree": 5, "disagree": 0, "too_close_to_tell": 5}, "mean_difference": -0.26, "mean_absolute_difference_as_percent_of_the_mean_size": 1.1, "mean_absolute_difference_in_changes_between_members_as_percent_of_their_mean_size": 52.2}, "HSE06 against r²SCAN+rVV10": {"on_each_member's_sign": {"agree": 5, "disagree": 0}, "on_each_pair's_order": {"agree": 6, "disagree": 0, "too_close_to_tell": 4}, "mean_difference": 0.36, "mean_absolute_difference_as_percent_of_the_mean_size": 1.5, "mean_absolute_difference_in_changes_between_members_as_percent_of_their_mean_size": 82.6}}}, {"quantity": "the polar phase's e33, in C/m²", "methods_and_checks": ["DFT, for one domain at 0 K, from structures that the learned potential PET-MAD proposed. Each functional has its own relaxations. Signs are for an axis along the polarisation, as counted from the fluorite structure. This quantity wasn't checked against measurements in HfO2 or ZrO2."], "members": [{"member": "Al", "r²SCAN+rVV10": -1.44, "r²SCAN": -1.49, "PBEsol": -1.33, "LDA": -1.41, "HSE06": -1.58}, {"member": "Ga", "r²SCAN+rVV10": -1.54, "r²SCAN": -1.54, "PBEsol": -1.42, "LDA": -1.56, "HSE06": -1.6}, {"member": "Sc", "r²SCAN+rVV10": -1.36, "r²SCAN": -1.27, "PBEsol": -1.27, "LDA": -1.44, "HSE06": -1.26}, {"member": "Y", "r²SCAN+rVV10": -1.33, "r²SCAN": -1.22, "PBEsol": -1.23, "LDA": -1.42, "HSE06": -1.21}, {"member": "La", "r²SCAN+rVV10": -1.35, "r²SCAN": -1.25, "PBEsol": -1.24, "LDA": -1.44, "HSE06": -1.23}], "agreement": {"margin": 0.015, "all methods": {"on_each_member's_sign": {"agree": 5, "disagree": 0}, "on_each_pair's_order": {"agree": 5, "disagree": 2, "too_close_to_tell": 3}}, "r²SCAN against r²SCAN+rVV10": {"on_each_member's_sign": {"agree": 5, "disagree": 0}, "on_each_pair's_order": {"agree": 9, "disagree": 0, "too_close_to_tell": 1}, "mean_difference": 0.05, "mean_absolute_difference_as_percent_of_the_mean_size": 5.0, "mean_absolute_difference_in_changes_between_members_as_percent_of_their_mean_size": 82.4}, "PBEsol against r²SCAN+rVV10": {"on_each_member's_sign": {"agree": 5, "disagree": 0}, "on_each_pair's_order": {"agree": 8, "disagree": 0, "too_close_to_tell": 2}, "mean_difference": 0.106, "mean_absolute_difference_as_percent_of_the_mean_size": 7.5, "mean_absolute_difference_in_changes_between_members_as_percent_of_their_mean_size": 13.7}, "LDA against r²SCAN+rVV10": {"on_each_member's_sign": {"agree": 5, "disagree": 0}, "on_each_pair's_order": {"agree": 6, "disagree": 2, "too_close_to_tell": 2}, "mean_difference": -0.05, "mean_absolute_difference_as_percent_of_the_mean_size": 4.4, "mean_absolute_difference_in_changes_between_members_as_percent_of_their_mean_size": 60.8}, "HSE06 against r²SCAN+rVV10": {"on_each_member's_sign": {"agree": 5, "disagree": 0}, "on_each_pair's_order": {"agree": 9, "disagree": 0, "too_close_to_tell": 1}, "mean_difference": 0.028, "mean_absolute_difference_as_percent_of_the_mean_size": 7.7, "mean_absolute_difference_in_changes_between_members_as_percent_of_their_mean_size": 137.3}}}, {"quantity": "the polar phase's d33 with its plane clamped, in pm/V", "methods_and_checks": ["DFT, for one domain at 0 K, from structures that the learned potential PET-MAD proposed. Each functional has its own relaxations. Signs are for an axis along the polarisation, as counted from the fluorite structure. This quantity wasn't checked against measurements in HfO2 or ZrO2."], "members": [{"member": "Al", "note": "Its own record lists a doubt. The polar phase's softest strain has a modulus of 61 GPa in r²SCAN+rVV10, 47 GPa in r²SCAN, 59 GPa in PBEsol, 70 GPa in LDA and 41 GPa in HSE06, so the constants d that involve it are uncertain.", "r²SCAN+rVV10": -3.77, "r²SCAN": -4.12, "PBEsol": -3.63, "LDA": -3.63, "HSE06": -4.48}, {"member": "Ga", "r²SCAN+rVV10": -4.18, "r²SCAN": -4.24, "PBEsol": -4.02, "LDA": -4.25, "HSE06": -4.33}, {"member": "Sc", "r²SCAN+rVV10": -3.74, "r²SCAN": -3.5, "PBEsol": -3.62, "LDA": -3.95, "HSE06": -3.42}, {"member": "Y", "r²SCAN+rVV10": -3.73, "r²SCAN": -3.44, "PBEsol": -3.58, "LDA": -3.96, "HSE06": -3.33}, {"member": "La", "r²SCAN+rVV10": -3.83, "r²SCAN": -3.56, "PBEsol": -3.64, "LDA": -4.06, "HSE06": -3.45}], "agreement": {"margin": 0.05, "all methods": {"on_each_member's_sign": {"agree": 5, "disagree": 0}, "on_each_pair's_order": {"agree": 4, "disagree": 4, "too_close_to_tell": 2}}, "r²SCAN against r²SCAN+rVV10": {"on_each_member's_sign": {"agree": 5, "disagree": 0}, "on_each_pair's_order": {"agree": 6, "disagree": 1, "too_close_to_tell": 3}, "mean_difference": 0.078, "mean_absolute_difference_as_percent_of_the_mean_size": 6.3, "mean_absolute_difference_in_changes_between_members_as_percent_of_their_mean_size": 162.6}, "PBEsol against r²SCAN+rVV10": {"on_each_member's_sign": {"agree": 5, "disagree": 0}, "on_each_pair's_order": {"agree": 5, "disagree": 0, "too_close_to_tell": 5}, "mean_difference": 0.152, "mean_absolute_difference_as_percent_of_the_mean_size": 3.9, "mean_absolute_difference_in_changes_between_members_as_percent_of_their_mean_size": 16.2}, "LDA against r²SCAN+rVV10": {"on_each_member's_sign": {"agree": 5, "disagree": 0}, "on_each_pair's_order": {"agree": 7, "disagree": 0, "too_close_to_tell": 3}, "mean_difference": -0.12, "mean_absolute_difference_as_percent_of_the_mean_size": 4.6, "mean_absolute_difference_in_changes_between_members_as_percent_of_their_mean_size": 90.9}, "HSE06 against r²SCAN+rVV10": {"on_each_member's_sign": {"agree": 5, "disagree": 0}, "on_each_pair's_order": {"agree": 4, "disagree": 2, "too_close_to_tell": 4}, "mean_difference": 0.048, "mean_absolute_difference_as_percent_of_the_mean_size": 10.2, "mean_absolute_difference_in_changes_between_members_as_percent_of_their_mean_size": 277.8}}}, {"quantity": "the tetragonal phase's mean static permittivity", "methods_and_checks": ["DFT, for one domain at 0 K, from structures that the learned potential PET-MAD proposed. Each functional has its own relaxations. Against measurements, the static permittivity of stress-free cells in r²SCAN+rVV10 had errors of −31 to +145% (8 values) in HfO2 and its alloys and −11 to +27% (6 values) in ZrO2 and its alloys."], "members": [{"member": "Al", "note": "In r²SCAN+rVV10, r²SCAN, PBEsol and HSE06 the tetragonal cell has distorted with the cell's own period, and only 57 to 67% of the Hf and Zr that could have eight bonds keep them. That can halve its permittivity. The other methods are in a less distorted form. In r²SCAN+rVV10 the tetragonal cell would deform if it were wholly free, so its permittivity is only that of a held cell. The other methods weren't tested for that.", "PBEsol": 42.4, "LDA": 44.6, "HSE06": 39.4}, {"member": "Ga", "note": "In r²SCAN+rVV10, r²SCAN, PBEsol and HSE06 the tetragonal cell has distorted with the cell's own period, and only 57 to 73% of the Hf and Zr that could have eight bonds keep them. That can halve its permittivity. The other methods are in a less distorted form. The tetragonal phase's ions don't respond linearly to fields of ±1 MV/cm in r²SCAN+rVV10, so its linear values may hold only for much smaller ones.", "r²SCAN+rVV10": 44.0, "r²SCAN": 40.2, "PBEsol": 40.6, "LDA": 42.2, "HSE06": 36.6}, {"member": "Sc", "r²SCAN+rVV10": 49.1, "r²SCAN": 95.1, "PBEsol": 52.3, "LDA": 40.4, "HSE06": 65.2}, {"member": "Y", "note": "In r²SCAN the tetragonal cell has distorted with the cell's own period, and only 70% of the Hf and Zr that could have eight bonds keep them. That can halve its permittivity. The other methods are in a less distorted form. The tetragonal phase's ions don't respond linearly to fields of ±1 MV/cm in r²SCAN+rVV10, so its linear values may hold only for much smaller ones.", "r²SCAN+rVV10": 47.7, "r²SCAN": 41.5, "PBEsol": 51.1, "LDA": 39.9, "HSE06": 77.9}, {"member": "La", "note": "In r²SCAN+rVV10, r²SCAN, PBEsol and HSE06 the tetragonal cell has distorted with the cell's own period, and only 60 to 77% of the Hf and Zr that could have eight bonds keep them. That can halve its permittivity. The other methods are in a less distorted form. The tetragonal phase's ions don't respond linearly to fields of ±1 MV/cm in r²SCAN+rVV10, so its linear values may hold only for much smaller ones.", "r²SCAN+rVV10": 42.5, "r²SCAN": 43.1, "PBEsol": 42.2, "LDA": 40.3, "HSE06": 37.6}]}, {"quantity": "the monoclinic phase's mean static permittivity", "methods_and_checks": ["DFT, for one domain at 0 K, from structures that the learned potential PET-MAD proposed. Each functional has its own relaxations. Against measurements, the static permittivity of stress-free cells in r²SCAN+rVV10 had errors of −31 to +145% (8 values) in HfO2 and its alloys and −11 to +27% (6 values) in ZrO2 and its alloys."], "members": [{"member": "Al", "r²SCAN+rVV10": 18.5, "r²SCAN": 19.0, "PBEsol": 19.2, "LDA": 18.1, "HSE06": 18.4}, {"member": "Ga", "r²SCAN+rVV10": 18.5, "r²SCAN": 19.0, "PBEsol": 19.3, "LDA": 18.2, "HSE06": 18.4}, {"member": "Sc", "r²SCAN+rVV10": 18.6, "r²SCAN": 19.1, "PBEsol": 19.5, "LDA": 18.5, "HSE06": 18.5}, {"member": "Y", "r²SCAN+rVV10": 18.6, "r²SCAN": 19.1, "PBEsol": 19.5, "LDA": 18.4, "HSE06": 18.5}, {"member": "La", "r²SCAN+rVV10": 19.3, "r²SCAN": 19.9, "PBEsol": 20.2, "LDA": 19.0, "HSE06": 19.2}], "agreement": {"margin": 0.2, "all methods": {"on_each_member's_sign": {"agree": 5, "disagree": 0}, "on_each_pair's_order": {"agree": 4, "disagree": 0, "too_close_to_tell": 6}}, "r²SCAN against r²SCAN+rVV10": {"on_each_member's_sign": {"agree": 5, "disagree": 0}, "on_each_pair's_order": {"agree": 4, "disagree": 0, "too_close_to_tell": 6}, "mean_difference": 0.52, "mean_absolute_difference_as_percent_of_the_mean_size": 2.8, "mean_absolute_difference_in_changes_between_members_as_percent_of_their_mean_size": 11.8}, "PBEsol against r²SCAN+rVV10": {"on_each_member's_sign": {"agree": 5, "disagree": 0}, "on_each_pair's_order": {"agree": 4, "disagree": 0, "too_close_to_tell": 6}, "mean_difference": 0.84, "mean_absolute_difference_as_percent_of_the_mean_size": 4.5, "mean_absolute_difference_in_changes_between_members_as_percent_of_their_mean_size": 29.4}, "LDA against r²SCAN+rVV10": {"on_each_member's_sign": {"agree": 5, "disagree": 0}, "on_each_pair's_order": {"agree": 4, "disagree": 0, "too_close_to_tell": 6}, "mean_difference": -0.26, "mean_absolute_difference_as_percent_of_the_mean_size": 1.4, "mean_absolute_difference_in_changes_between_members_as_percent_of_their_mean_size": 41.2}, "HSE06 against r²SCAN+rVV10": {"on_each_member's_sign": {"agree": 5, "disagree": 0}, "on_each_pair's_order": {"agree": 4, "disagree": 0, "too_close_to_tell": 6}, "mean_difference": -0.1, "mean_absolute_difference_as_percent_of_the_mean_size": 0.5, "mean_absolute_difference_in_changes_between_members_as_percent_of_their_mean_size": 0.0}}}]}